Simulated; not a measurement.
{"material": "amorphous SiO₂/largely crystalline HfO₂ with an oxide layer of 75% C and 25% La", "family": "dipole layers between amorphous silica and largely crystalline hafnia", "design": {"dopant": "La", "codopant": "C", "share": 75}, "added_cations_1e14_per_cm2": {"C": 5.44, "La": 1.81}, "method": "Learned potentials made this structure. NEP89 quenched the two films, and PET-MAD relaxed them, and then, with every mass set to 25 u, melted the middle of the stack at 5000 K, held it at 3200 K for 4.5 ps, cooled it to 1400 K in 9 ps and then to 100 K, and relaxed it. r²SCAN at 500 eV (PAW, Γ point, dipole correction) then relaxed it for up to 12 steps, towards 0.12 eV/Å. Atoms tagged 0 stayed where the potentials put them, and those tagged 2 moved as one body. The undoped stacks' and crystalline oxides' values were calculated beforehand in the DFT code, with the same PAW files. A threshold shift is the vacuum step of a blank, which is the same stack with a layer of HfO₂, less this stack's. In trials with C alone, no chain of bonds joined the silica to the hafnia in 12 of 16 cells. The shift of such a cell is that of two separate faces with the oxide between them, and not of a bonded gate stack. About half of the carbon was free CO₂.", "check_against_measurements": "This method missed its check: for six elements, differences between mean shifts were 0.32 V off, where 0.25 was allowed and predicting no change gives 0.44. That supports a large change's direction, and not its size. The other quantities are unchecked.", "limits": "There is no silicon channel, gate metal or fixed charge, and the layer was put at the interface by hand. The potentials have no explicit long-range electrostatics. PET-MAD's energies favour large dipoles more than r²SCAN's do, so it probably exaggerates differences between layers. The slab's free faces can set its gap. The melt's height is fixed by an assumed volume for each oxide, which the added thickness mostly repeats.", "note": "This is one small glass. Its step scatters from glass to glass by 0.6 to 1.2 V, depending on the layer, so only the mean of many is a prediction. A state's shares are as the DFT code divides it among the atoms, and another division would give other shares.", "zero_of_the_shifts": "The blank only adds HfO₂ to HfO₂, which should shift nothing, yet its vacuum step lies 0.26 ± 0.05 V from that of the stack with no layer, for an unknown cause. So the zero of these shifts is unsure by about that much, and those from the blank were mostly more negative than the measured ones.", "r2SCAN": {"vacuum_step_hafnia_less_silica_eV": -1.139, "slab_gap_eV": 4.338, "highest_filled_state_shares": {"Si": 0.0, "O": 0.95, "Hf": 0.02, "C": 0.02, "La": 0.01}, "lowest_empty_state_shares": {"Si": 0.0, "O": 0.4, "Hf": 0.59, "C": 0.0, "La": 0.01}, "threshold_shift_V": -0.102, "largest_force_left_eV_per_angstrom": 0.543, "dopants": {"C": {"effective_coordination_number": 2.56, "oxygen_bond_angstrom": 1.241, "share_of_its_oxygens_on_Si": 0.06, "share_of_its_oxygens_on_Hf": 0.44}, "La": {"effective_coordination_number": 5.9, "oxygen_bond_angstrom": 2.504, "share_of_its_oxygens_on_Si": 0.17, "share_of_its_oxygens_on_Hf": 0.67}}, "Si_O_Si_bridges": 46, "oxygens_on_one_Si": 4, "O_O_bonds": 0}, "structure_from_the_learned_potentials": {"cell_angstrom": [10.5, 10.5, 30.0], "elements": "Si Si O O O O Si Si O Si Si Si O O Si O O O O O Si Si Si O Si Si O O Si Si O Si O O O O O Si Si O O O O O O O O O O O Si O Si O O O Si O O O Si O O O O O O O O Si Si O O O O O Hf Hf Hf O O O Hf O O O O O Hf O Hf O Hf O O O O Hf O O Hf O Hf Hf Hf O O Hf Hf O Hf O O O O O Hf O O O O O Hf Hf Hf O Hf O Hf O O O O O O Hf O O O O O Hf O Hf O O O C C O C La C O O O O O O C O La O O C O O", "tags": "11101110100010000010101010011111000100001110011001001010010111100110010111211111121212222121212112221222111211222212111221212112221111222222112111111111111111111111111", "positions_angstrom": [[1.642, 1.49, 11.214], [8.032, 1.12, 9.118], [1.84, 5.645, 9.48], [2.651, 1.291, 7.157], [7.728, 1.751, 17.491], [8.399, 9.679, 12.217], [4.183, 8.627, 12.398], [8.625, 1.405, 6.048], [7.471, 6.954, 12.512], [2.862, 2.906, 7.088], [1.826, 6.92, 8.44], [10.411, 3.842, 5.998], [3.751, 7.049, 12.441], [6.499, 3.457, 7.321], [7.624, 4.631, 7.365], [4.256, 3.054, 6.166], [7.015, 5.874, 6.541], [8.949, 10.359, 5.625], [5.795, 8.864, 12.16], [7.37, 8.236, 5.499], [9.227, 0.608, 11.863], [3.783, 0.12, 7.195], [2.56, 4.236, 9.925], [3.461, 9.398, 6.164], [7.318, 8.445, 11.786], [7.291, 8.768, 8.706], [8.755, 1.414, 7.691], [7.983, 4.464, 13.362], [9.141, 3.514, 12.677], [7.759, 3.954, 10.192], [8.688, 1.917, 12.73], [3.884, 5.432, 12.462], [2.096, 7.242, 5.294], [6.136, 8.044, 7.816], [7.091, 1.838, 5.562], [2.716, 4.7, 13.334], [9.135, 4.276, 6.911], [0.604, 6.722, 5.782], [6.324, 7.329, 6.352], [3.176, 3.6, 8.546], [2.805, 1.444, 12.315], [0.352, 0.832, 12.083], [7.311, 2.456, 9.719], [7.843, 4.937, 8.929], [9.776, 2.42, 5.416], [7.486, 8.142, 10.187], [1.676, 8.341, 9.242], [1.421, 3.504, 6.581], [3.222, 7.095, 7.617], [9.138, 3.866, 11.073], [3.409, 7.758, 6.139], [8.639, 8.682, 7.746], [6.887, 5.402, 12.572], [4.869, 7.239, 5.63], [3.394, 9.181, 11.106], [10.0, 7.893, 5.517], [8.78, 8.806, 6.098], [1.787, 0.432, 9.99], [7.026, 10.352, 8.954], [6.687, 4.708, 11.124], [1.506, 4.006, 14.146], [6.334, 0.414, 16.365], [1.615, 3.036, 10.593], [5.224, 0.85, 6.97], [3.758, 9.966, 8.656], [0.084, 3.912, 13.342], [3.705, 4.723, 10.996], [0.204, 5.249, 5.161], [0.657, 6.54, 7.399], [2.636, 9.574, 9.753], [5.748, 2.313, 6.449], [9.117, 0.737, 10.251], [1.017, 4.274, 19.164], [7.918, 10.028, 17.637], [7.896, 2.443, 24.834], [6.411, 0.678, 19.432], [7.442, 5.979, 19.468], [4.86, 4.059, 20.755], [4.742, 7.67, 20.64], [2.847, 6.733, 15.713], [3.881, 10.475, 18.736], [2.646, 5.948, 24.827], [10.038, 7.696, 20.691], [10.337, 2.446, 24.776], [1.803, 2.558, 14.794], [7.898, 5.942, 24.828], [2.639, 9.447, 24.831], [10.291, 7.698, 22.82], [9.042, 7.695, 24.406], [3.667, 5.712, 20.532], [6.455, 9.443, 23.306], [0.89, 2.5, 21.274], [9.043, 0.692, 24.408], [0.952, 5.972, 21.127], [7.568, 4.19, 23.017], [1.417, 4.967, 15.524], [8.99, 9.688, 20.631], [3.789, 0.694, 24.406], [5.042, 0.693, 22.822], [7.571, 0.69, 23.02], [2.607, 0.642, 14.147], [5.042, 7.692, 22.819], [3.79, 7.696, 24.403], [3.792, 4.195, 24.408], [10.388, 0.763, 20.741], [6.142, 9.299, 21.13], [1.772, 9.418, 17.136], [1.206, 5.948, 23.3], [7.403, 9.29, 19.488], [6.179, 5.998, 21.141], [6.456, 5.942, 23.305], [7.57, 7.694, 23.018], [5.042, 4.193, 22.823], [10.293, 0.694, 22.82], [0.946, 9.404, 21.146], [10.338, 5.947, 24.773], [2.095, 6.07, 19.318], [6.189, 4.204, 19.195], [3.836, 2.44, 20.309], [2.32, 7.698, 23.012], [2.321, 0.697, 23.015], [3.584, 9.419, 20.971], [6.455, 2.44, 23.306], [7.325, 2.49, 19.395], [1.203, 9.447, 23.301], [5.788, 3.381, 15.724], [4.71, 0.624, 20.562], [10.334, 9.447, 24.776], [1.206, 2.446, 23.303], [2.644, 2.447, 24.832], [5.366, 2.027, 13.89], [6.519, 7.926, 15.832], [8.937, 5.81, 20.84], [8.19, 5.547, 17.344], [5.08, 9.443, 24.774], [9.043, 4.191, 24.404], [5.086, 2.443, 24.78], [5.088, 5.947, 24.779], [7.891, 9.443, 24.839], [2.32, 4.196, 23.017], [9.006, 2.268, 20.444], [10.235, 4.123, 20.681], [10.292, 4.192, 22.818], [2.188, 9.443, 19.378], [1.216, 9.918, 15.032], [8.613, 7.65, 19.22], [8.771, 4.155, 18.917], [1.099, 10.161, 16.31], [2.343, 5.739, 16.182], [6.282, 2.521, 21.201], [7.307, 0.572, 17.131], [4.324, 9.447, 16.632], [8.936, 4.562, 17.602], [3.502, 0.81, 15.858], [3.387, 7.722, 19.011], [9.749, 3.948, 16.902], [5.369, 5.249, 13.16], [1.126, 0.722, 19.205], [2.55, 5.257, 17.386], [5.59, 2.694, 14.814], [0.867, 7.692, 19.184], [1.374, 2.653, 17.395], [6.116, 7.645, 19.107], [3.749, 9.456, 13.726], [7.651, 8.087, 15.587], [0.392, 0.64, 16.678], [8.76, 8.244, 15.328]]}, "structure_after_r2SCAN": {"cell_angstrom": [10.5, 10.5, 30.0], "elements": "Si Si O O O O Si Si O Si Si Si O O Si O O O O O Si Si Si O Si Si O O Si Si O Si O O O O O Si Si O O O O O O O O O O O Si O Si O O O Si O O O Si O O O O O O O O Si Si O O O O O Hf Hf Hf O O O Hf O O O O O Hf O Hf O Hf O O O O Hf O O Hf O Hf Hf Hf O O Hf Hf O Hf O O O O O Hf O O O O O Hf Hf Hf O Hf O Hf O O O O O O Hf O O O O O Hf O Hf O O O C C O C La C O O O O O O C O La O O C O O", "tags": "11101110100010000010101010011111000100001110011001001010010111100110010111211111121212222121212112221222111211222212111221212112221111222222112111111111111111111111111", "positions_angstrom": [[1.593, 1.476, 11.134], [8.027, 1.116, 9.114], [1.83, 5.646, 9.475], [2.651, 1.291, 7.157], [7.351, 1.091, 17.015], [8.365, 9.624, 12.193], [4.139, 8.565, 12.348], [8.625, 1.405, 6.048], [7.405, 6.897, 12.475], [2.862, 2.906, 7.088], [1.826, 6.92, 8.44], [10.411, 3.842, 5.998], [3.712, 6.987, 12.437], [6.499, 3.457, 7.321], [7.624, 4.631, 7.365], [4.256, 3.054, 6.166], [7.015, 5.874, 6.541], [8.949, 10.359, 5.625], [5.747, 8.815, 12.119], [7.37, 8.236, 5.499], [9.194, 0.553, 11.856], [3.783, 0.12, 7.195], [2.532, 4.227, 9.907], [3.461, 9.398, 6.164], [7.278, 8.395, 11.767], [7.291, 8.768, 8.706], [8.755, 1.414, 7.691], [7.919, 4.406, 13.325], [9.061, 3.446, 12.64], [7.705, 3.93, 10.163], [8.628, 1.847, 12.707], [3.839, 5.36, 12.446], [2.096, 7.242, 5.294], [6.136, 8.044, 7.816], [7.091, 1.838, 5.562], [2.692, 4.56, 13.271], [9.135, 4.276, 6.911], [0.604, 6.722, 5.782], [6.324, 7.329, 6.352], [3.176, 3.6, 8.546], [2.785, 1.387, 12.193], [0.337, 0.795, 12.08], [7.266, 2.435, 9.683], [7.843, 4.937, 8.929], [9.776, 2.42, 5.416], [7.469, 8.115, 10.171], [1.644, 8.344, 9.208], [1.421, 3.504, 6.581], [3.222, 7.095, 7.617], [9.069, 3.811, 11.045], [3.409, 7.758, 6.139], [8.639, 8.682, 7.746], [6.826, 5.344, 12.542], [4.869, 7.239, 5.63], [3.342, 9.13, 11.071], [10.0, 7.893, 5.517], [8.78, 8.806, 6.098], [1.722, 0.4, 9.933], [7.026, 10.352, 8.954], [6.618, 4.668, 11.088], [1.412, 3.926, 14.052], [5.943, -0.211, 15.87], [1.562, 3.025, 10.536], [5.224, 0.85, 6.97], [3.758, 9.966, 8.656], [0.03, 3.805, 13.215], [3.686, 4.693, 10.963], [0.204, 5.249, 5.161], [0.657, 6.54, 7.399], [2.609, 9.563, 9.719], [5.748, 2.313, 6.449], [9.112, 0.729, 10.247], [0.72, 3.601, 18.741], [7.502, 9.373, 17.157], [7.438, 1.75, 24.361], [6.004, 0.002, 18.937], [7.054, 5.302, 18.96], [4.468, 3.411, 20.266], [4.344, 7.003, 20.188], [2.913, 6.497, 15.69], [3.439, 9.848, 18.283], [2.188, 5.255, 24.354], [9.607, 7.015, 20.208], [9.88, 1.753, 24.304], [1.748, 2.483, 14.697], [7.44, 5.249, 24.356], [2.181, 8.754, 24.358], [9.833, 7.006, 22.347], [8.584, 7.002, 23.933], [3.256, 5.042, 20.117], [5.997, 8.75, 22.833], [0.458, 1.807, 20.795], [8.585, -0.001, 23.936], [0.509, 5.298, 20.674], [7.111, 3.497, 22.544], [1.221, 5.109, 15.2], [8.556, 9.005, 20.149], [3.332, 0.001, 23.934], [4.584, 0.0, 22.349], [7.113, -0.002, 22.547], [2.353, 0.557, 13.973], [4.584, 6.999, 22.347], [3.332, 7.003, 23.93], [3.334, 3.502, 23.935], [9.93, 0.07, 20.295], [5.723, 8.635, 20.653], [1.376, 8.857, 16.684], [0.748, 5.255, 22.827], [6.976, 8.612, 18.998], [5.756, 5.303, 20.668], [5.998, 5.249, 22.832], [7.112, 7.002, 22.545], [4.584, 3.501, 22.35], [9.835, 0.001, 22.348], [0.507, 8.705, 20.692], [9.88, 5.254, 24.301], [1.698, 5.411, 18.914], [5.819, 3.529, 18.742], [3.418, 1.836, 19.612], [1.862, 7.006, 22.539], [1.863, 0.005, 22.542], [3.173, 8.796, 20.524], [5.997, 1.747, 22.834], [6.933, 1.82, 18.899], [0.745, 8.755, 22.828], [5.0, 3.04, 15.931], [4.31, -0.007, 20.069], [9.876, 8.755, 24.303], [0.748, 1.754, 22.83], [2.186, 1.754, 24.359], [4.847, 1.867, 13.925], [6.262, 7.255, 15.46], [8.519, 5.126, 20.338], [7.796, 4.866, 16.928], [4.622, 8.75, 24.301], [8.585, 3.499, 23.931], [4.628, 1.75, 24.307], [4.63, 5.254, 24.307], [7.433, 8.751, 24.366], [1.862, 3.504, 22.544], [8.555, 1.561, 20.009], [9.843, 3.438, 20.176], [9.834, 3.5, 22.345], [1.776, 8.748, 18.962], [1.063, 9.559, 14.586], [8.201, 6.987, 18.732], [8.451, 3.413, 18.43], [0.83, 9.711, 15.866], [2.246, 5.509, 15.971], [5.786, 1.793, 20.711], [6.911, -0.076, 16.644], [3.92, 8.857, 16.144], [8.64, 3.917, 17.122], [3.058, 0.526, 15.801], [2.98, 7.073, 18.63], [9.506, 3.436, 16.425], [5.319, 5.173, 13.144], [0.739, 0.029, 18.815], [2.405, 4.764, 17.031], [4.93, 2.441, 14.94], [0.453, 7.02, 18.721], [1.644, 1.762, 17.359], [5.706, 6.968, 18.646], [3.669, 9.394, 13.667], [7.432, 7.32, 15.383], [0.176, 0.225, 16.242], [8.579, 7.376, 15.28]]}, "run_times": ["melt and quench of 2 cells with the learned potential PET-MAD, 64 runs (167 atoms): 2,798 to 6,594 s each on 4 vCPUs (AMD EPYC, Intel Xeon).", "r²SCAN relaxation, 121 runs (167 atoms): 194 to 1,022 s each on 16 vCPUs (AMD EPYC, Intel Xeon).", "HSE06 single point, 4 runs (167 atoms): 457 to 934 s each on 16 vCPUs (AMD EPYC, Intel Xeon)."]}